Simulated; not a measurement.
{"formula": "BaSr9Ca2", "space_group": "P4/mmm", "property": "plasma frequency and Fermi velocity", "method": {"name": "r²SCAN", "program": "The DFT code and BoltzTraP2 26.3.1", "known_error": "In our tests on 28 metals, its plasma frequencies missed the measured ones by 13% in the median and were mostly too high, most of all in the magnets Fe and FeSn, at 1.7 and 2.6 times the measured."}, "notes": ["BoltzTraP2 interpolated the bands from 1416 irreducible k-points. The sums over the Fermi surface are at 300 K, without spin–orbit coupling. The plasma frequency is Drude's, unscreened. All electrons are taken to have one mean free path λ, which isn't calculated. Correlations that make electrons heavier are left out.", "These are the figures of the magnetic order that is given, and can change much with that order."], "caution": "The crystal's structure or ground state is in some doubt; see the notes after the results.", "structure": {"cell": {"a": 6.057, "c": 18.186}, "sites": [["Ba", "1a", 0, 0, 0], ["Sr", "1c", 0.5, 0.5, 0], ["Sr", "2e", 0, 0.5, 0.5], ["Sr", "2h", 0.5, 0.5, 0.3393], ["Sr", "4i", 0, 0.5, 0.1771], ["Ca", "2g", 0, 0, 0.3383]], "relaxed_in": "r²SCAN", "starting_structure": "a calculated one from the Alexandria database"}, "values": {"plasma_frequency_eV": 2.41, "rms_fermi_velocity_1e5_m_per_s": 4.13, "resistivity_times_mean_free_path_1e-16_ohm_m2": 37.4, "lowest_plasma_frequency_eV": 2.12, "highest_plasma_frequency_eV": 2.55, "resistivity_times_mean_free_path_along_best_axis_1e-16_ohm_m2": 33.8, "resistivity_times_mean_free_path_along_worst_axis_1e-16_ohm_m2": 47.5}, "ground_state": {"method": "r²SCAN", "program": "dft", "energy_above_hull_meV_per_atom": 25, "magnetic_order": "ferromagnetic", "kind_of_order_is_decided_in_this_method": false}, "notes_on_the_results": {"notes": ["The plasma frequency is 2.55 eV in the ab plane and 2.12 along c, with a root mean square of 2.41.", "The resistivity times λ is 33.8 × 10⁻¹⁶ Ω m² in the ab plane and 47.5 along c, with a harmonic mean of 37.4.", "The mean plasma frequency is 1.84 eV for the majority spin and 1.56 eV for the minority spin, which add in squares. In these sums the two spins have 0.34 and 0.39 states per eV and atom, with root-mean-square velocities of 4.62 and 3.65 × 10⁵ m/s. With one relaxation time, the current's spin polarisation is 17%, in favour of the majority spin.", "The remaining notes are on the crystal's structure and ground state.", "The magnetic order is undecided, since the lowest states are too close to rank with confidence. DFT often gives a metal weak moments that the real one lacks, so this one's may not be real."]}, "run_times": {"this_property": ["r²SCAN single point with band energies, 12 runs (12 atoms, 128 k-points, spin-polarised): from 43 s (bands at 45 k-points) to 2.3 min (bands at 708 k-points) on 16 vCPUs (AMD EPYC), summing to 18 min.", "BoltzTraP2, band interpolation and Boltzmann transport, 6 runs (12 atoms, 27 bands): from 4 s (24 irreducible k-points) to 30 s (1,416 irreducible k-points) on 4 vCPUs (AMD EPYC), summing to 60 s.", "Together these used 4.9 vCPU-hours."]}}